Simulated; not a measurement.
{"material": "amorphous Al₅₈Si₃₅Ba₇ oxide", "nominal_atomic_percent": {"Al": 21.97, "Ba": 2.65, "O": 62.12, "Si": 13.26}, "how_its_cells_were_made": "The learned potential PET-MAD-S 1.6 cooled 6 melts of about 100 atoms (starting temperature 3600 to 4300 K) at 79 to 94 K/ps, with its pressure corrected to DFT's, to 45% of their starting temperature, and then to 300 K in a few ps. VASP, in r²SCAN+rVV10 without spin, then relaxed each glass's atoms and volume at 0 K. Springs kept the hot anions from pairing. So fast a quench leaves more disorder than a real glass has, and the composition may really crystallise or unmix.", "cell": "Number 2 of 6. One cell's values scatter about the glass's.", "atoms_in_the_cell": {"Al": 22, "Ba": 2, "O": 63, "Si": 14}, "structure": {"method": "A learned potential's quench, last relaxed in r²SCAN+rVV10 by our DFT code.", "cubic_cell_side_angstrom": 11.076, "positions_angstrom": {"Al": [[8.77, 8.76, 9.17], [3.57, 6.56, 1.78], [10.78, 0.47, 5.03], [10.03, 4.74, 7.54], [10.93, 10.31, 7.36], [3.11, 1.92, 4.17], [9.96, 6.1, 10.15], [4.68, 3.84, 2.18], [4.84, 7.21, 4.63], [2.38, 5.04, 3.6], [2.17, 9.88, 5.13], [6.65, 1.3, 2.35], [2.7, 2.06, 9.4], [5.51, 9.4, 2.56], [1.6, 6.35, 8.91], [5.44, 3.56, 8.98], [6.92, 6.35, 9.16], [0.06, 2.56, 11.0], [10.86, 2.26, 7.91], [3.83, 0.88, 1.32], [5.31, 0.8, 7.62], [5.01, 10.77, 4.81]], "Ba": [[10.71, 8.09, 1.68], [7.59, 8.85, 6.05]], "O": [[10.42, 2.44, 4.42], [5.05, 8.98, 4.28], [2.97, 5.83, 8.06], [0.88, 2.22, 9.31], [3.87, 3.26, 9.53], [0.46, 10.05, 5.68], [4.04, 10.2, 1.79], [1.75, 5.69, 2.08], [6.39, 4.38, 5.67], [3.43, 9.43, 9.26], [1.34, 7.94, 8.36], [1.72, 2.2, 5.21], [3.58, 6.35, 3.7], [1.2, 10.46, 8.41], [5.65, 2.54, 7.43], [8.39, 5.04, 4.03], [1.84, 6.07, 10.58], [10.63, 0.94, 6.88], [3.49, 0.88, 8.21], [5.06, 2.07, 1.81], [4.17, 5.08, 1.12], [3.34, 3.58, 3.38], [0.44, 0.22, 3.49], [8.76, 5.35, 6.58], [6.84, 9.06, 1.31], [0.97, 4.71, 4.54], [2.68, 7.96, 1.24], [9.5, 9.46, 7.73], [6.0, 11.01, 3.32], [7.86, 2.17, 3.2], [4.03, 4.3, 6.4], [8.35, 2.87, 5.71], [4.79, 6.9, 6.35], [10.97, 5.62, 8.71], [10.65, 5.56, 0.58], [3.31, 0.14, 4.67], [7.16, 0.52, 0.92], [5.62, 5.3, 8.37], [8.12, 9.98, 10.19], [5.82, 10.88, 6.32], [0.09, 1.25, 0.99], [9.01, 0.38, 4.84], [6.34, 6.93, 10.67], [7.6, 7.68, 8.33], [0.12, 3.62, 6.74], [9.48, 3.05, 10.86], [2.87, 9.28, 6.62], [2.24, 9.01, 3.59], [6.51, 6.78, 4.23], [6.94, 3.16, 9.75], [4.79, 2.15, 4.97], [1.47, 10.21, 1.36], [6.15, 4.46, 2.84], [5.57, 0.03, 9.19], [9.39, 3.24, 8.37], [2.47, 1.32, 2.37], [3.34, 0.76, 10.68], [7.61, 6.52, 1.89], [1.33, 3.6, 0.45], [9.69, 7.76, 10.27], [9.25, 9.96, 1.6], [5.14, 7.6, 1.94], [8.41, 5.25, 9.63]], "Si": [[6.52, 7.43, 1.07], [4.01, 10.91, 9.44], [0.56, 3.3, 5.16], [4.31, 5.69, 7.27], [0.99, 0.55, 2.07], [2.23, 9.23, 8.11], [2.62, 9.3, 2.06], [7.99, 4.44, 5.5], [1.17, 5.18, 0.64], [5.23, 3.3, 5.98], [7.11, 5.66, 3.22], [8.01, 10.26, 0.67], [8.79, 1.93, 4.46], [8.47, 3.56, 9.75]]}}, "density": {"method": "The volume that VASP's r²SCAN+rVV10 gave after the learned potential's quench.", "known_error": "It was 4% from the measured density (root mean square) in 45 oxide glasses and dense films.", "g_per_cm3": 2.77}, "thermal_conductivity": {"method": "Calculated by the harmonic theory of Allen and Feldman, in r²SCAN+rVV10 without spin, by our plane-wave PAW DFT code. That relaxed the cell's atoms again at its volume, to 0.003 eV/Å, and found its force constants by perturbation theory, at 500 eV and Γ. They were interpolated to 4×4×4 wavevectors, with the long-ranged forces of the Born charges. A mode's diffusivity sums its couplings to the others by the heat flux, and we gave that sum's delta function a Gaussian's standard deviation of 1.5 meV, which is four spacings of the lower half of the modes. The modes have Bose–Einstein statistics, and the structure is frozen at every temperature. Anharmonicity, the long free paths of sound waves, any electrons' heat and a film's interfaces are left out.", "known_error": "It usually reads low, and it failed its check on films. For about 55 bulk oxide glasses at room temperature, it gave a median 0.8 of the measured value, and 0.65 to 1.1 for eight in ten. About a quarter of those were measured as diffusivities, which we multiplied by our own heat capacities. For 19 oxide and nitride films the median was 0.8 too, but that range was 0.5 to 1.6, and it predicted the changes between one laboratory's films no better than assuming none. In–Zn and In–Ga–Zn oxides read 0.45 to 0.75, and no oxide of Hf or Zr could be checked. Other temperatures are nearly unchecked, and the cold values can be much lower still, as Si₃N₄'s was at 100 K.", "at_300_k_w_per_m_k": 0.857, "along_x_y_and_z_at_300_k_w_per_m_k": [0.858, 0.899, 0.816], "by_temperature_w_per_m_k": {"100 K": 0.383, "150 K": 0.562, "200 K": 0.692, "250 K": 0.787, "300 K": 0.857, "400 K": 0.95, "500 K": 1.01, "600 K": 1.04}}, "dielectric_response": {"method": "Perturbation theory in r²SCAN+rVV10 by our DFT code, on a shifted 2×2×2 mesh, with the ions' part from the harmonic modes at Γ. One soft mode can dominate that part in a cell.", "known_error": "These weren't themselves checked against measurements. In 356 oxide cells both constants were a median 2% above those of a method in VASP, whose static constant erred by about 25% against measured oxides. That one was 1.6 to 1.8 times too high for five of nine films with much La or Zr, and only 0.4 to 0.6 of the four highest measured constants, those of Nb₂O₅, SrTa₂O₆, LaLuO₃ and a bismuth borate.", "electronic_dielectric_constant": 2.46, "static_dielectric_constant": 6.0, "mean_born_charges_e": {"Al": 2.66, "Ba": 2.6, "O": -1.68, "Si": 3.03}}, "run_times": ["r²SCAN+rVV10 relaxation, perturbation theory with a field and Allen–Feldman sums in our DFT code (101 atoms): 406 s on 16 vCPUs (AMD EPYC)."]}